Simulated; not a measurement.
{"formula": "LaMnRhSi2", "space_group": "I-4m2", "property": "electric field gradients and quadrupole couplings", "method": {"name": "r²SCAN", "program": "dft", "known_error": "In our tests on 74 crystals, none a known magnet or with a U, 83 quadrupole couplings lay typically 10% from the measured ones, but small ones can be far off, and in four salts with nearly degenerate d orbitals Fe's Mössbauer splittings were mostly 1.6 to 3 times too large."}, "notes": ["The gradients are for atoms at rest. Vzz is the tensor's principal value of largest size. A coupling is the size of eQVzz/h, for the isotope's tabulated quadrupole moment Q (Stone, IAEA, INDC(NDS)-0833, 2021).", "The remaining notes are on the crystal's structure and ground state.", "r²SCAN can give a metal moments that are too large, or that the real one lacks, and can choose the wrong order."], "caution": "Some of these results are doubtful; see the notes after them.", "values": {"sites": {"La": {"Vzz_1e21_V_per_m2": -3.47, "asymmetry": 0.58, "isotope": "139La", "quadrupole_coupling_size_MHz": 17.3, "highest_NQR_line_MHz": 3.57}, "Mn": {"Vzz_1e21_V_per_m2": 0.75, "asymmetry": 0.51, "Vzz_axis": "at 26° to its shortest bond (to Si)", "isotope": "55Mn", "quadrupole_coupling_size_MHz": 5.99, "highest_NQR_line_MHz": 1.72}, "Rh": {"Vzz_1e21_V_per_m2": -0.91, "asymmetry": 0.33}, "Si": {"Vzz_1e21_V_per_m2": -2.48, "asymmetry": 0.99}}}, "structure": {"cell": {"a": 4.113, "c": 10.518}, "sites": [["La", "2a", 0, 0, 0], ["Mn", "2c", 0, 0.5, 0.25], ["Rh", "2d", 0, 0.5, 0.75], ["Si", "4e", 0, 0, 0.3786]], "relaxed_in": "r²SCAN", "starting_structure": "a calculated one, made by putting other elements into a structure from the Materials Project or the Crystallography Open Database and relaxing it with the learned potential PET-OMat"}, "ground_state": {"method": "r²SCAN", "program": "dft", "energy_above_hull_meV_per_atom": 0, "magnetic_order": "antiferromagnetic"}, "notes_on_the_results": {"notes": ["By Löwdin's projections, Mn's d orbitals hold 5.62 electrons, and dxy + dx²−y² − (dxz + dyz)/2 − dz² is +0.06, with z along the axis of Vzz. These counts move charge from anions to cations, so they compare only between sites with like neighbours, and to about 0.03 electron. A positive imbalance makes Vzz more positive, but uneven p orbitals, which aren't counted, often outweigh it.", "At La, Rh and Si, a coarser mesh of k-points may change the gradient by up to a quarter, or by 0.04 × 10²¹ V/m² where it is small.", "The gradients are those of the magnetic state, whose order, uneven filling of the orbitals or slight distortion can give a site a gradient or an asymmetry that the structure's symmetry forbids. Where it makes a site's atoms differ, the largest is given. Vzz runs from −2.48 to +2.43 at Si. An NQR line leaves out the hyperfine field of that order, which would split it.", "Where the asymmetry is near 1, Vzz's sign and axis say little.", "The remaining notes are on the crystal's structure and ground state.", "In its magnetic order, a distortion shifts atoms by up to 0.01 Å, which is averaged out in the structure that is given."]}, "run_times": {"this_property": ["r²SCAN single point with electric field gradients, 2 runs (10 atoms, spin-polarised): 58 s (1,152 k-points) and 2.1 min (2,304 k-points) on 16 vCPUs (AMD EPYC).", "r²SCAN single point (10 atoms, 525 k-points, spin-polarised): 58 s on 16 vCPUs (AMD EPYC).", "Together these used 65 vCPU-minutes."]}}